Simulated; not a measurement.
{"what": "Modifying a surface, as before an etch: added HF, on a rearranged form of fluorinated β-Ga₂O₃(010), with terminal F and bridging F", "coverage": "8 HF molecules in the cell, which is 5.8 per nm², or 4 for each (1×1) cell of the unreconstructed face", "series": "The coverage changes, through 1, 2, 4, 6 and 8 in the cell.", "method": "Plane-wave PAW DFT in our DFT code, with a smooth cutoff centred on 570 eV, a Γ-centred 2×2 mesh, a dipole correction, and Gaussian smearing of 0.02 eV, extrapolated to zero. Slabs and gases were relaxed in r²SCAN+rVV10. RPBE, rev-vdW-DF2 and HSE06 are single points on the r²SCAN+rVV10 structures and lattice, and of those only rev-vdW-DF2 has dispersion. The cell keeps the untreated lattice, so a modified layer can be strained. Energies have no zero-point, thermal or spin–orbit terms, and none is a barrier. Each slab's energy had a search for lower electronic states, spin-polarised ones included (a lighter one in HSE06). Each gas is the lowest of a few shapes, in each functional's own lowest spin, which needn't be the measured ground state.", "starting_surface": "Ga₄₈F₃₂O₅₆, over 137.4 Å². The slab was cut from the bulk crystal, with 6 planes, of which the lowest 2 are held. Some of the top layer's O were each exchanged for two F, at places that were sought with the learned potential PET-MAD and ranked in r²SCAN+rVV10. Its back has the same ending, which is held too. All that, and any count in its name, describes the surface as it was first made. A further search with nothing added, on learned potentials and then in DFT, found a rearranged form, which is the start here. Its energy against the first, in eV a cell, is -1.60 in r²SCAN+rVV10, -0.19 in RPBE and -0.83 in rev-vdW-DF2. Back bonds broken: 15 Ga–O and 8 Ga–F. New ones: 12 Ga–F and 17 Ga–O. Some F has gone into the slab, down to 2.0 Å under the first form's top cation. Atoms other than H, N, O, S and halogens that lie over 1.2 Å from the first places that they best match: 12 Ga (up to 2.2 Å). A real surface needn't have this form.", "search": "Basin hopping with short anneals, on the learned potentials PET-MAD-XS and PET-MAD-S (1.6), which have no spin, tried 16,651 structures, with the added atoms on the surface, in its bonds and beneath it. From the lowest, 200 more were tried on another learned potential. The lowest from a search that began on the surface as it was first made was a start and a candidate too. The lowest structures at a neighbouring coverage (after a further search) were also tried here, first on a learned potential. The surface's own atoms could move, but none was added or lost. A structure didn't count if a molecule had come off (but for a hydride that hydrogen bonds hold), if two like added atoms had bonded, if one lay among the held atoms, or if it stood over 6 Å above the starting top. DFT calculated 21 of them and relaxed 18, with PET-MAD-S choosing the optimiser's steps. The lowest in this cell needn't be the real surface's form, nor one that it can reach.", "known_errors": "This surface's values haven't been checked against measurements. On elemental metals, r²SCAN+rVV10 overbound 14 measured adatoms by a mean 12% of their bonds (0.41 eV), and RPBE erred by 5%. Against nine measured enthalpies of reactions among main-group gases, the bare electronic energies were off by a mean 2% (0.16 eV) in r²SCAN+rVV10, 8% in RPBE, 5% in rev-vdW-DF2 and 2% in HSE06. Against four of tungsten's fluorides, which also lack spin–orbit coupling, r²SCAN+rVV10 overbound by a mean 7% (0.9 eV). Removal energies haven't been checked against measurements, and aren't etch rates. They can jump by several eV between coverages, with how well the hole heals. Of about 1,600 whose remaining atoms another calculation also reached, a fifth were over 10% lower with the rest in its lowest known form. RPBE's removal energies can be far below the others'. In one test each on Si, TiN and HfO₂, relaxing the slabs in RPBE at its own volume raised them by 1, 5 and 19% (up to 0.65 eV), which closed under a fifth of that difference. A second search, twice as hard and from another seed, ended over 0.05 eV a cell above or below the first in 3 of 78 plain overlayers, and in 33 of 76 rebuilt layers. Those 33 differed by a median 3% of the mean reaction energy (0.04 eV), and four by over 10%. On the same structures and one k-point, VASP differed from our DFT code by a mean 0.7% in both 173 reaction energies (0.01 eV) and 100 removal energies (0.03 eV). Lower structures can still have been missed. A rebuilt layer's shift of levels depends on the structure that its search ended in, which all the methods share. In 76 such layers a second search moved it by a mean 22% (0.24 eV) in r²SCAN+rVV10, and by up to 2 eV, with a change of sign. It moved 78 plain overlayers' shifts by a mean 4%, and seven of those by 0.05 to 0.5 eV.", "lowest_structure_in_r²SCAN+rVV10": "Back bonds broken in the cell: 36 (13 of them to the starting surface's bridging OH, NHₓ or F). Added atoms that lie beneath a neighbour, other than H on N, O or a halogen: 2. Atoms other than H, N, O, S and halogens that lie over 1.2 Å from the starting places that they best match: 12 Ga (up to 3.8 Å; 2 lifted by over 1.5 Å, and at most 2.2). With so many moved, another matching of the atoms could give far fewer broken and new bonds. Still whole: 1 of the 8 HF. New bonds among the surface's own atoms: 12 Ga–O and 8 Ga–F. These changes count from the rearranged start. Of the back bonds of the surface as it was first made it breaks fewer (9), so some may only undo that rearrangement. Formed, and still on the surface: 1 H₂O (1 bonded to an atom of the surface) and 1 H₃O⁺.", "reaction_energies_eV (negative is downhill)": [{"reaction": "HF(g) → HF(surface, split or whole)", "mean_from_the_starting_surface": {"r²SCAN+rVV10": -1.02, "RPBE": -0.66, "rev-vdW-DF2": -0.91, "HSE06": -0.83}, "methods_on_its_sign": "they agree", "mean_from_6_to_8_in_the_cell": {"r²SCAN+rVV10": -1.03, "RPBE": -0.98, "rev-vdW-DF2": -0.98, "HSE06": -1.0}}], "taking_off_an_atom": {"about": "The energy to take one atom of the surface into the gas, alone or with ligands from within 5 Å. PET-MAD-S ranked up to 12 unlike atoms that have enough within that reach, mostly with only their own and the nearest others, and DFT relaxed what the easiest of those left behind. That had no further search, so each value is an upper bound on its reaction's energy in this cell. A lone atom was taken from a modified site. Bonds and moves are net changes, since a like atom can drop into the hole. Only these products were tried.", "from_this_surface": [{"leaves_as": "GaF₃(g)", "its_unpaired_electrons_in_r²SCAN+rVV10": 0, "energy_eV": {"r²SCAN+rVV10": 3.13, "RPBE": 1.39, "rev-vdW-DF2": 2.41, "HSE06": 2.4}, "methods_on_the_sign": "they agree", "bonds_cut": {"Ga–F": 3}, "its_ligands": "It had 3 of its 3 ligands already.", "atoms_tried": 8, "largest_move_of_the_rest_Å": 1.2}, {"leaves_as": "H₂O(g)", "its_unpaired_electrons_in_r²SCAN+rVV10": 0, "energy_eV": {"r²SCAN+rVV10": 1.42, "RPBE": 0.76, "rev-vdW-DF2": 1.24, "HSE06": 1.08}, "methods_on_the_sign": "they agree", "bonds_cut": {"Ga–O": 1}, "its_ligands": "It had 2 of its 2 ligands already.", "atoms_tried": 3, "largest_move_of_the_rest_Å": 2.29}]}, "the_modified_layer": {"about": "All in r²SCAN+rVV10, as means over each group. For the surface's own atoms, two numbers are the values before and after the modification. Bonds are judged by distance. A back bond joins two of the starting surface's atoms, other than H and terminal groups, and counts as broken once it's 25% longer or another atom has gone into it. ICOHP (more negative for a stronger covalent bond, and not a bond energy) and the bond order ICOBI come from our DFT code's own, still provisional projection, and compare only between bonds of the same elements. Bader's charges are left out where their basins are in doubt. Löwdin's depend on the projection, and show only trends. The starting surface already has atoms like the added ones, so which count as added, here and in the structure, goes only by matching their places, and differs from the net change. That also counts any contact that has only slipped across our limit for a bond, with hardly a move.", "added_atoms": [{"atoms": "3 F, bonded to 1 Ga", "height_over_those_Å": 1.21, "Bader_charge_e": -0.74, "Löwdin_charge_e": -0.48, "F–Ga": {"length_Å": 1.826, "range_Å": [1.8, 1.85], "ICOHP_eV": -5.91, "ICOBI": 0.52}}, {"atoms": "2 F, bonded to 2 Ga, with at least one of those over 0.6 Å above it", "height_over_those_Å": 0.28, "Bader_charge_e": -0.78, "Löwdin_charge_e": -0.46, "F–Ga": {"length_Å": 1.971, "range_Å": [1.94, 2.01], "ICOHP_eV": -4.16, "ICOBI": 0.35}}, {"atoms": "2 F, bonded to 2 Ga", "height_over_those_Å": 0.51, "Bader_charge_e": -0.75, "Löwdin_charge_e": -0.44, "F–Ga": {"length_Å": 1.918, "range_Å": [1.85, 1.98], "ICOHP_eV": -4.67, "ICOBI": 0.4}}, {"atoms": "1 F, bonded to 1 Ga and 1 H", "height_over_those_Å": 0.77, "Bader_charge_e": -0.75, "Löwdin_charge_e": -0.39, "F–Ga": {"length_Å": 1.994, "ICOHP_eV": -3.94, "ICOBI": 0.32}, "F–H": {"length_Å": 1.025, "ICOHP_eV": -7.64, "ICOBI": 0.51}}, {"atoms": "7 H, bonded to 1 O", "height_over_those_Å": 0.38, "Bader_charge_e": 0.67, "Löwdin_charge_e": 0.43, "H–O": {"length_Å": 0.993, "range_Å": [0.97, 1.06], "ICOHP_eV": -8.91, "ICOBI": 0.7}}, {"atoms": "1 H, bonded to 1 F", "height_over_those_Å": 0.32, "Bader_charge_e": 0.75, "Löwdin_charge_e": 0.47, "H–F": {"length_Å": 1.025, "ICOHP_eV": -7.64, "ICOBI": 0.51}}], "net_change_in_the_count_of_F_atoms, by_their_bonds_to_atoms_other_than_H": {"F with 1": 4, "F with 2": 8, "F with 3": -4}, "lowest_and_highest_added_atom_over_the_starting_top_Å": [-2.17, 1.62], "mean_distance_to_the_nearest_like_added_atom_Å": {"H": 2.34, "F": 2.52}, "the_surface's_atoms": [{"atoms": "5 Ga, bonded to 1 F of the added atoms", "rise_Å": 0.06, "Bader_charge_e": [2.04, 2.11], "change_of_Löwdin_charge_e": 0.01, "back_bonds_an_atom": {"before": 5.0, "kept": 3.8, "broken": 1.2, "new": {"F": 0.6, "O": 0.4}}, "kept_back_bonds": {"to": "F, O", "length_Å": [1.943, 1.932], "ICOHP_eV": [-4.7, -4.89], "ICOBI": [0.448, 0.46]}}, {"atoms": "2 lifted Ga, bonded to 2 F of the added atoms", "rise_Å": 1.9, "Bader_charge_e": [2.07, 2.19], "change_of_Löwdin_charge_e": 0.17, "back_bonds_an_atom": {"before": 4.5, "kept": 1.5, "broken": 3.0, "new": {"F": 0.5}}, "kept_back_bonds": {"to": "F", "length_Å": [1.975, 1.859], "ICOHP_eV": [-4.03, -5.28], "ICOBI": [0.341, 0.462]}}, {"atoms": "1 Ga, bonded to 3 F of the added atoms", "rise_Å": 0.38, "Bader_charge_e": [2.08, 2.18], "change_of_Löwdin_charge_e": 0.09, "back_bonds_an_atom": {"before": 6.0, "kept": 3.0, "broken": 3.0}, "kept_back_bonds": {"to": "F, O", "length_Å": [1.935, 1.924], "ICOHP_eV": [-4.43, -4.79], "ICOBI": [0.388, 0.435]}}, {"atoms": "2 O, bonded to 1 H of the added atoms", "rise_Å": -0.09, "Bader_charge_e": [-1.31, -1.29], "change_of_Löwdin_charge_e": 0.07, "back_bonds_an_atom": {"before": 3.0, "kept": 2.0, "broken": 1.0}, "kept_back_bonds": {"to": "Ga", "length_Å": [1.879, 1.888], "ICOHP_eV": [-5.76, -5.49], "ICOBI": [0.572, 0.523]}}, {"atoms": "1 lifted O, bonded to 2 H of the added atoms", "rise_Å": 2.19, "Bader_charge_e": [-1.31, -1.2], "change_of_Löwdin_charge_e": 0.14, "back_bonds_an_atom": {"before": 3.0, "kept": 1.0, "broken": 2.0}, "kept_back_bonds": {"to": "Ga", "length_Å": [1.919, 2.013], "ICOHP_eV": [-5.17, -4.19], "ICOBI": [0.514, 0.408]}}, {"atoms": "1 lifted O, bonded to 3 H of the added atoms", "rise_Å": 2.2, "Bader_charge_e": [-1.31, -1.27], "change_of_Löwdin_charge_e": 0.18, "back_bonds_an_atom": {"before": 3.0, "kept": 0.0, "broken": 3.0}}], "broken_back_bonds_in_the_cell": 36, "held_by_hydrogen_bonds_alone": {"H₃O⁺": 1}}, "levels_eV": {"about": "The edges are the highest filled and lowest empty levels on the mesh, from the vacuum over the top face. The whole slab's are often states of its untreated back, so the upper half's take only levels with a third or more of their weight above about the starting slab's middle, and can jump by 1 eV or more as a level crosses that share. They are a thin slab's, which may be surface states, and aren't the bulk's ionisation energy or electron affinity.", "edges": {"r²SCAN+rVV10": {"before": {"whole_slab": [-9.01, -5.66], "upper_half": [-9.01, -5.66]}, "after": {"whole_slab": [-7.71, -4.34], "upper_half": [-7.71, -4.34]}}, "HSE06": {"before": {"whole_slab": [-9.92, -5.34], "upper_half": [-9.92, -5.34]}, "after": {"whole_slab": [-8.61, -3.99], "upper_half": [-8.61, -3.99]}}}, "rise_of_the_vacuum_level_over_the_held_atoms'_potential": {"r²SCAN+rVV10": -1.34, "RPBE": -1.27, "rev-vdW-DF2": -1.29, "HSE06": -1.37}}, "other_structures": {"others_that_r²SCAN+rVV10_relaxed_to_within_0.01_to_0.2_eV_a_cell": 5, "some_with_other_sites_or_bonds (which needn't be the next lowest)": [{"r²SCAN+rVV10_energy_above_this_one_eV_a_cell": 0.14, "added_atoms": "4 H bonded to 1 F; 4 H bonded to 1 O; 3 F bonded to 1 Ga and 1 H; 2 F bonded to 1 Ga; 2 F bonded to 2 Ga, with at least one of those over 0.6 Å above it; 1 F bonded to 1 H. Broken bonds of the surface's own: 33. New ones: 23."}]}, "structure": {"about": "Relaxed in r²SCAN+rVV10, in Cartesian Å, and without its 68 deepest atoms.", "cell": [[11.595, 0.0, 0.0], [-2.913, 11.854, 0.0], [0.0, 0.0, 30.0]], "added": ["F -0.01 3.21 13.88", "H 4.98 9.93 13.55", "H 10.70 2.33 13.53", "F 7.18 6.47 13.46", "H -1.38 7.00 13.38", "F 9.96 1.70 13.22", "H 8.58 7.17 13.19", "H -1.95 8.58 13.01", "F -1.61 9.85 12.97", "H 4.33 8.69 12.87", "F 1.81 4.25 12.42", "F 7.09 4.25 12.16", "F 8.66 9.65 10.76", "F -0.16 9.68 10.72", "H -1.04 8.24 10.13", "H 4.79 8.21 10.09"], "others": ["F -0.17 6.09 13.78", "O 4.24 9.66 13.00", "O 9.48 7.53 12.97", "F 4.69 7.00 12.86", "Ga 0.04 4.65 12.77", "Ga 5.87 5.68 12.50", "F 9.84 4.27 12.35", "F 4.49 4.38 12.26", "F 5.65 11.71 12.22", "F -0.01 11.77 12.21", "F 2.71 11.85 12.13", "F 8.54 11.85 12.10", "Ga -1.55 10.88 11.43", "Ga 4.20 10.85 11.37", "Ga 9.95 0.96 11.36", "Ga 4.19 0.87 11.19", "F 0.03 5.59 11.10", "Ga 3.05 4.02 10.96", "O 2.87 2.17 10.95", "Ga 8.61 3.99 10.92", "O 8.55 2.13 10.90", "F -0.14 2.21 10.88", "F 2.84 5.98 10.87", "F 8.51 5.97 10.86", "F 2.82 9.64 10.79", "F 5.63 2.09 10.77", "F 5.64 9.67 10.72", "F 5.87 6.05 10.67", "O -1.49 11.83 9.77", "O 7.12 11.84 9.72", "O 4.26 11.77 9.72", "Ga 1.42 1.89 9.64", "O 1.33 11.77 9.61", "Ga 7.20 1.83 9.58", "O 1.57 3.90 9.52", "Ga 7.22 9.93 9.49", "Ga 1.40 9.86 9.47", "O 9.88 4.12 9.46", "O 7.32 3.88 9.43", "O 4.14 4.11 9.41", "Ga -0.04 4.77 9.40", "O -1.35 7.70 9.38", "Ga 8.56 7.02 9.36", "O 1.27 7.96 9.35", "Ga 2.78 7.01 9.35", "O 7.08 8.02 9.31", "Ga 5.77 4.80 9.28", "O 4.40 7.84 9.28", "Ga 10.13 1.03 8.19", "Ga -1.48 10.85 8.19", "Ga 4.30 10.80 8.14", "O 0.15 1.92 8.14", "Ga 4.33 1.03 8.13", "O 5.94 1.90 8.09", "O 8.51 9.99 8.05", "O 2.76 2.05 8.04", "O 2.70 9.93 8.03", "O 8.56 2.04 8.02", "O 0.05 9.79 7.98", "O 5.88 9.83 7.97", "Ga -0.04 7.75 7.92", "Ga 2.93 4.05 7.91", "Ga 8.75 4.05 7.91", "O 0.03 5.82 7.90", "Ga 5.77 7.80 7.89", "O 8.62 5.98 7.85", "O 2.83 5.97 7.84", "O 5.82 5.87 7.82"]}, "run_times": ["r²SCAN+rVV10 relaxation of the starting surface in our DFT code, with other functionals' single points, 2 runs (136 atoms): 903 to 1,370 s each on 16 vCPUs (AMD EPYC, Intel Xeon).", "r²SCAN+rVV10 relaxations of a gas in our DFT code, with other functionals' single points, 3 runs (2 to 4 atoms): 88 to 1,851 s each on 8 vCPUs (AMD EPYC, Intel Xeon).", "relaxations with the treatment undone, on the learned potential PET-MAD-S (1.6): 51 s on 16 vCPUs (Intel Xeon 6975P-C).", "HSE06 single points in our DFT code, from r²SCAN+rVV10's states, 2 runs (136 to 152 atoms): 52 to 132 s each on one H100.", "basin hopping on the learned potentials PET-MAD-XS and PET-MAD-S (1.6), 3 runs (152 atoms): 7,216 to 8,789 s each on 16 vCPUs (AMD EPYC).", "random changes to structures, with no calculation: 10 s on 4 vCPUs (AMD EPYC).", "relaxations with a learned potential, and not DFT, 2 runs (152 atoms): 4 to 47 s each on one shared H100.", "r²SCAN+rVV10 relaxations of a coverage's candidates in our DFT code, with other functionals' single points (152 atoms): 8,874 s on 16 vCPUs (Intel Xeon 6975P-C).", "r²SCAN+rVV10 relaxations of the surfaces that products leave behind, in our DFT code, with other functionals' single points (149 atoms): 3,381 s on 16 vCPUs (AMD EPYC 9755)."]}